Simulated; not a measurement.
{"formula": "Zr3Fe2Ir", "space_group": "P4/mmm", "property": "electric field gradients and quadrupole couplings", "method": {"name": "r²SCAN", "program": "dft", "known_error": "These runs use the DFT code's usual PAW data, as the ground state did."}, "notes": ["The gradients are for atoms at rest. Vzz is the tensor's principal value of largest size. A coupling is the size of eQVzz/h, for the isotope's tabulated quadrupole moment Q (Stone, IAEA, INDC(NDS)-0833, 2021). A site's number counts its element's sites in the structure's order.", "Spin–orbit coupling is left out, which can move the gradients at and beside Ir. In our tests it moved some heavy elements' by next to nothing, and Bi's in Bi₂Se₃ by over half.", "The gradients are those of the magnetic state, whose order, uneven filling of the orbitals or slight distortion can give a site a gradient or an asymmetry that the structure's symmetry forbids. Where it makes a site's atoms differ, the largest is given. An NQR line leaves out the hyperfine field of that order, which would split it.", "The remaining notes are on the crystal's structure and ground state.", "r²SCAN puts the magnetic metals Cr, Fe and Co too low in energy beside many of their compounds, so one that has been made can seem unstable, most of all where that element is among its competing phases.", "r²SCAN can give a metal moments that are too large, or that the real one lacks, and can choose the wrong order."], "caution": "Some of these results are doubtful; see the notes after them.", "values": {"sites": {"Zr1": {"Vzz_1e21_V_per_m2": -1.84, "asymmetry": 0.0, "isotope": "91Zr", "quadrupole_coupling_size_MHz": 7.84, "highest_NQR_line_MHz": 2.35}, "Zr2": {"Vzz_1e21_V_per_m2": 0.45, "asymmetry": 0.0, "isotope": "91Zr", "quadrupole_coupling_size_MHz": 1.92, "highest_NQR_line_MHz": 0.576}, "Fe": {"Vzz_1e21_V_per_m2": 1.15, "asymmetry": 0.0}, "Ir": {"Vzz_1e21_V_per_m2": -11.7, "asymmetry": 0.0, "Vzz_axis": "along c", "isotope": "191Ir", "quadrupole_coupling_size_MHz": 232, "highest_NQR_line_MHz": 116}}}, "structure": {"cell": {"a": 3.223, "c": 9.765}, "sites": [["Zr", "1a", 0, 0, 0], ["Zr", "2g", 0, 0, 0.3251], ["Fe", "2h", 0.5, 0.5, 0.1691], ["Ir", "1d", 0.5, 0.5, 0.5]], "relaxed_in": "r²SCAN", "starting_structure": "a guess, made by putting other elements into a known structure and scaling its cell"}, "ground_state": {"method": "r²SCAN", "program": "dft", "energy_above_hull_meV_per_atom": 128, "magnetic_order": "ferrimagnetic"}, "notes_on_the_results": {"notes": ["By Löwdin's projections in the DFT code, Ir's d orbitals hold 8.03 electrons, and dxy + dx²−y² − (dxz + dyz)/2 − dz² is +0.03, with z along the axis of Vzz. These counts move charge from anions to cations, so they compare only between sites with like neighbours, and to about 0.03 electron. A positive imbalance makes Vzz more positive, but uneven p orbitals, which aren't counted, often outweigh it.", "The gradient at Ir is less sure than the known error says.", "At Zr1, Zr2 and Fe, a coarser mesh of k-points may change the gradient by up to a quarter, or by 0.04 × 10²¹ V/m² where it is small."]}, "run_times": {"this_property": ["r²SCAN single point with electric field gradients (6 atoms, 3,888 k-points, spin-polarised): 6.1 min on 4 vCPUs (Intel Xeon).", "r²SCAN single point with electric field gradients on a coarser k-mesh as a check (6 atoms, 1,800 k-points, spin-polarised): 75 s on 4 vCPUs (Intel Xeon).", "r²SCAN single point (6 atoms, 968 k-points, spin-polarised): 92 s on 4 vCPUs (AMD EPYC).", "Together these used 35 vCPU-minutes."]}}